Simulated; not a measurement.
{"formula": "CuIr2S4", "space_group": "Fd-3m", "property": "relaxed structure and formation energy", "method": {"name": "r²SCAN", "program": "dft", "known_error": "On compounds other than oxides and halides in our tests, it missed measured formation enthalpies by 0.06 eV per atom and volumes by 1.6% on average. Its competing phases and elements may have used any of our builds. Put on one zero, their energies agreed within 0.13 meV per atom in nine of ten, but about one magnetic run in fifty ended in another state."}, "notes": ["A learned potential took the relaxation's first steps, and DFT finished it. No distortion of lower symmetry was looked for, except any that an order of spins or orbitals brings, so the crystal may be unstable against one.", "The values with spin–orbit coupling rest on a further run, with no atom moved. All the others leave it out.", "The hull is built from a list of measured and predicted phases of these elements, in the same method. Most of those were relaxed by a learned potential and then loosely by DFT, which in a few left the potential's cell as it was.", "In our tests the cohesive energies of 22 transition metals missed by 0.4 eV per atom on average, and a compound carries its elements' errors in proportion.", "The states at the Fermi level are averaged over about 0.1 eV.", "The formation energy is relative to fcc Cu, fcc Ir and orthorhombic S₈.", "Our list of phases has no other structure of this formula, so none was compared."], "values": {"formation_energy_eV_per_atom": -0.495, "energy_above_hull_meV_per_atom": 0, "cohesive_energy_eV_per_atom": 4.77, "band_gap_eV": 0.0, "states_at_fermi_level_per_eV_per_atom": 0.56, "unenhanced_sommerfeld_coefficient_mJ_per_K2_per_mol_of_atoms": 1.32, "density_g_per_cm3": 8.0, "volume_Å3_per_atom": 17.1, "magnetic_order": "none", "formation_energy_with_spin_orbit_eV_per_atom": -0.501, "band_gap_with_spin_orbit_eV": 0.0, "states_at_fermi_level_with_spin_orbit_per_eV_per_atom": 0.58, "dimensions_of_bonding": 3, "is_polar": false, "nearest_neighbours_Å": {"Cu–S": 2.3, "Ir–S": 2.37}, "neighbours": {"Cu": "4 S at 2.30 Å [CuS₄ tetrahedron]", "Ir": "6 S at 2.37 Å [IrS₆ octahedron, angles 85 to 95°]", "S": "1 Cu at 2.30 Å and 3 Ir at 2.37 Å"}, "shortest_distances_of_other_pairs_Å": {"Ir–Ir": 3.48}, "lowest_mixture_of_other_formulas": [{"formula": "Ir2S3", "space_group": "Pbcn", "share_of_atoms": 0.476, "formation_energy_eV_per_atom": -0.505, "structure_is_from": "the Materials Project"}, {"formula": "CuIrS3", "space_group": "Cmc2_1", "share_of_atoms": 0.476, "formation_energy_eV_per_atom": -0.469, "structure_is_from": "our own calculations"}, {"formula": "Cu", "share_of_atoms": 0.048}], "energy_above_that_mixture_meV_per_atom": -31}, "measured": ["Measured at 295 K: a = 9.847 Å (Furubayashi et al., Journal of the Physical Society of Japan, 1994; COD 9009941). The relaxed volume is 0.3% larger. In the measured cell, the relaxed fractional coordinates put every atom within 0.01 Å of its measured place.", "The measured highest Raman-active phonon that isn't an LO mode is 403 cm⁻¹, at room temperature, by Raman spectroscopy, on a single crystal (Naseska et al., arXiv:2002.09327, 2020).", "Measured on CuIr2S4 (triclinic charge-ordered low-temperature phase, P-1): band gap 0.15 eV (single crystal, infrared reflectance).", "Measured: density 7.84 g/cm³ (cuproiridisite).", "Measured: volume 17.05 Å³/atom (295 K, diffraction)."], "structure": {"origin_choice": 2, "cell": {"a": 9.856}, "sites": [["Cu", "8a", 0.125, 0.125, 0.125], ["Ir", "16d", 0.5, 0.5, 0.5], ["S", "32e", 0.2599, 0.2599, 0.2599]], "relaxed_in": "r²SCAN", "before_relaxation": {"source": "a measured one from the Crystallography Open Database", "space_group": "Fd-3m", "origin_choice": 2, "cell": {"a": 9.847}, "sites": [["Cu", "8a", 0.125, 0.125, 0.125], ["Ir", "16d", 0.5, 0.5, 0.5], ["S", "32e", 0.26, 0.26, 0.26]]}}, "notes_on_the_results": {"notes": ["Through its 4 S, Cu shares corners with 12 Ir. Through its 6 S, Ir shares edges with 6 Ir, and corners with 6 Cu.", "The relaxed crystal is itself among the listed phases, one from the Materials Project, and the Materials Project or the COD lists a sample in its space group.", "No lower state came from starting with parallel or opposed spins."]}, "run_times": {"relaxation_and_ground_state": ["r²SCAN single point, 8 runs (14 atoms): from 8 s (5×5×5 k-mesh, light settings) to 19 s (5×5×5 k-mesh, spin-polarised, light settings) on 4 vCPUs (AMD EPYC), summing to 91 s.", "r²SCAN single point, 2 runs (28 atoms, 64 k-points, spin-polarised, light settings): 20 s each on 16 vCPUs (AMD EPYC).", "r²SCAN relaxation (14 atoms, 6×6×6 k-mesh, 4 steps): 8 s on 16 vCPUs (AMD EPYC).", "r²SCAN single point with band energies (14 atoms, 6×6×6 k-mesh, bands at 45 k-points): 14 s on 4 vCPUs (AMD EPYC).", "r²SCAN single point with density of states (14 atoms, 5×5×5 k-mesh, 10×10×10 k-mesh for the density of states): 11 s on 4 vCPUs (AMD EPYC).", "r²SCAN+SOC single point with density of states (14 atoms, 5×5×5 k-mesh, 10×10×10 k-mesh for the density of states): 13 s on 16 vCPUs (AMD EPYC).", "Together these used 24 vCPU-minutes."]}}